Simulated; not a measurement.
{"formula": "CaLaPuO6", "space_group": "P-31c", "property": "Bader charges", "method": {"name": "r²SCAN+U (U = 1 eV on Pu), with Bader's analysis of the density", "program": "our DFT code", "known_error": "In our tests on over 100 crystals, our DFT code's and VASP's mean charges of an element differed by 0.01 e in the median, and by about 0.3 e at most, in perchlorates, where our DFT code's match a calculation with all the electrons."}, "notes": ["A Bader charge is not an oxidation state: in a salt it's usually smaller, and in an alloy it also counts how the atoms share the space.", "Our own script averages the atoms' charges, and gives any maximum of the density on a bond between two like atoms of a non-metal or metalloid to those atoms.", "The values leave out spin–orbit coupling.", "The remaining notes are on the crystal's structure and ground state.", "With spin–orbit coupling a gap in r²SCAN+U is usually too narrow, so it needn't be nearer the real one than the gap without.", "r²SCAN+U can choose the wrong magnetic order, or give one to a crystal that really has none."], "caution": "The crystal's structure or ground state is in some doubt; see the notes after the results.", "values": {"mean_charges_e": {"Ca": 1.59, "La": 2.27, "Pu": 2.75, "O": -1.1}, "mean_basin_volumes_Å3": {"Ca": 11.9, "La": 19.9, "Pu": 13.0, "O": 15.9}}, "structure": {"cell": {"a": 5.747, "c": 9.809}, "sites": [["Ca", "2c", "1/3", "2/3", 0.25], ["La", "2b", 0, 0, 0], ["Pu", "2d", "2/3", "1/3", 0.25], ["O", "12i", 0.0423, 0.3764, 0.6376]], "relaxed_in": "r²SCAN+U (U = 1 eV on Pu)", "starting_structure": "a calculated one from the Alexandria database"}, "ground_state": {"method": "r²SCAN+U", "program": "our DFT code", "energy_above_hull_meV_per_atom": 71, "magnetic_order": "antiferromagnetic", "kind_of_order_is_decided_in_this_method": false}, "notes_on_the_results": {"notes": ["The remaining notes are on the crystal's structure and ground state.", "The ground state's moments on plutonium are the spins alone, without the orbital moments that spin–orbit coupling brings. The real moments on plutonium, and their order, may be quite different, or they may vanish.", "The magnetic order is undecided, since the lowest states are too close to rank with confidence.", "The gap depends on the order: in r²SCAN+U and on the same k-points, another state, with a net moment of 1.0 μB per formula unit, has a gap that is 0.06 eV narrower."]}, "run_times": {"this_property": ["Our DFT code, r²SCAN+U single point with Bader charges (18 atoms, 196 k-points, spin-polarised): 54 s on 16 vCPUs (Intel Xeon)."]}}